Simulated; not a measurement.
{"formula": "Ba2BiSbO6", "space_group": "Fm-3m", "property": "refractive index and optical absorption", "method": {"name": "r²SCAN by independent particles, moved to HSE06's gap, without excitons, local fields, phonons or spin–orbit coupling", "program": "dft", "known_error": "In our tests on 54 crystals with direct gaps over 1.2 eV, it missed the refractive index measured below the gap by 3% on average, while Abbe numbers were about a quarter too high, and absorption near the edge was often only half the measured."}, "notes": ["The onsets share the error of HSE06's gap. In our tests on 56 compounds of Tl, Pb or Bi, HSE06 without spin–orbit coupling missed the measured gap by 0.5 eV on average, and was usually too wide.", "Coordinates of k are in the reciprocal axes of the conventional cell.", "The remaining notes are on the crystal's structure and ground state.", "A measured crystal that otherwise matches it is reported with a distortion to a lower symmetry, which the calculated one lacks.", "A real form can lie above another if it is made at high pressure or temperature. DFT can also misrank two forms, as r²SCAN puts rutile above anatase, and hcp Co above bcc.", "With spin–orbit coupling a gap in r²SCAN is usually too narrow, so it needn't be nearer the real one than the gap without."], "caution": "Some of these results are doubtful; see the notes after them.", "values": {"refractive_index_at_long_wavelengths": 2.15, "electronic_permittivity": 4.61, "refractive_index_at_589_nm": 2.23, "abbe_number": 19, "onset_of_direct_absorption_at_1_per_μm_eV": 4.02, "onset_above_band_gap_eV": 1.3, "onset_of_direct_absorption_at_10_per_μm_eV": 4.02, "direct_absorption_at_589_nm_per_μm": 0, "efficiency_of_an_ideal_solar_cell_0.5_μm_thick_by_direct_absorption_percent": 0.0}, "structure": {"cell": {"a": 8.578}, "sites": [["Ba", "8c", 0.25, 0.25, 0.25], ["Bi", "4a", 0, 0, 0], ["Sb", "4b", 0.5, 0.5, 0.5], ["O", "24e", 0.2678, 0, 0]], "relaxed_in": "r²SCAN", "starting_structure": "a calculated one from the Materials Project"}, "ground_state": {"method": "r²SCAN", "program": "dft", "energy_above_hull_meV_per_atom": 7, "magnetic_order": "none"}, "notes_on_the_results": {"notes": ["Every transition is moved up by 0.64 eV, which makes the least direct gap 4.02 eV, as in HSE06. The band gap in HSE06 is 2.72 eV, and without phonons nothing is absorbed between the two.", "The transition across r²SCAN's least direct gap, at a point near k = (0.62, 0.44, 0.44), is allowed: its Kane energy 2|p|²/m is 3.01 eV, as a mean over polarisations.", "Up to 11 eV, the mean ε₂, smoothed, has peaks of 4.8 at 4.3 eV, 5.1 at 5.9 eV, 4.7 at 7.7 eV and 6.3 at 9.2 eV.", "Sunlight (AM1.5G) offers 3.8 mA/cm² above the band gap of 2.72 eV, of which a film 500 nm thick on a mirror, with no reflection at its front, absorbs 0.0 by direct transitions. With only the radiative loss of a perfect absorber with that gap, a film's efficiency would be 0.0%. With so indirect a gap a real film also absorbs with a phonon's help, as silicon does, and could be far more efficient.", "Spin–orbit coupling, which is left out, narrows the least direct gap by 0.28 eV, and may move the onsets by as much.", "The remaining notes are on the crystal's structure and ground state.", "The crystal lies 7 meV per atom above another structure of this formula, a measured one (COD 2100574) in space group R-3.", "Without spin–orbit coupling, a wide gap in r²SCAN of an oxide of Bi is typically within about 10% of the measured edge of absorption."]}, "run_times": {"this_property": ["HSE06 single point with band energies (10 atoms, 4×4×4 k-mesh, bands at 1 k-point): 15 s on 16 vCPUs (AMD EPYC).", "r²SCAN single point with independent-particle optics, 2 runs (10 atoms, 5×5×5 k-mesh): 7 s (1 k-point for the optics, 28 empty bands) and 99 s (44 empty bands) on 4 vCPUs (AMD EPYC).", "Together these used 11 vCPU-minutes."]}}